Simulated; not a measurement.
{"title": "Hydrogen abstraction by a radical, on hydroxylated monoclinic HfO₂(-111), with 2.3 terminal OH and 2.3 bridging OH per nm²: first Hf(NMe₂)₄ binds at O–H and loses NMe₂ as HNMe₂; and in this step the radical O takes a hydrogen from the grafted group's NMe₂", "sort": "hydrogen abstraction by a radical", "process": "Steps of this sort occur in a plasma's half-cycle of atomic layer deposition. These molecules and this surface are one of many combinations that were calculated for comparison, and need not be a working process.", "equation": "O–Hf(NMe₂)₃* + O → O–Hf(NMe₂)₂(NMeCH₂)* + OH", "notation": "A star marks what is bound to the surface. The atoms before a grafted atom count the surface's hydrogens that its ligands have taken, and it may be bonded to more. NMe₂ is dimethylamido.", "surface": "hydroxylated monoclinic HfO₂(-111), with 2.3 terminal OH and 2.3 bridging OH per nm², carrying the product of O–H* + Hf(NMe₂)₄ → O–Hf(NMe₂)₃* + HNMe₂. Its Hf atom is bonded to two O of the face's own", "molecules": ["Hf(NMe₂)₄, tetrakis(dimethylamido)hafnium (TDMAH)", "O, oxygen atom"], "series": [{"series": "on several surfaces: first Hf(NMe₂)₄ binds at X–H and loses NMe₂ as HNMe₂; and in this step the radical O takes a hydrogen from the grafted group's NMe₂", "what_changes": "the surface", "here": "hydroxylated monoclinic HfO₂(-111), with 2.3 terminal OH and 2.3 bridging OH per nm²"}, {"series": "on hydroxylated monoclinic HfO₂(-111), with 2.3 terminal OH and 2.3 bridging OH per nm²: first HfL₄ binds at O–H and loses L as HL; and in this step the radical O takes a hydrogen from the grafted group's L", "what_changes": "the ligand L", "here": "NMe₂"}, {"series": "on hydroxylated monoclinic HfO₂(-111), with 2.3 terminal OH and 2.3 bridging OH per nm²: first a precursor of Hf binds at O–H and loses NMe₂ as HNMe₂; and in this step the radical O takes a hydrogen from the grafted group's NMe₂", "what_changes": "the rest of the precursor", "here": "Hf(NMe₂)₄"}], "method": {"slab": "The slab was cut from the bulk crystal, with 3 trilayers, of which the lowest is held. Water was split on it, at places that were sought with the learned potential PET-MAD and ranked in r²SCAN+rVV10. Its back has the same ending, which is held too. The cell has r²SCAN+rVV10's own lattice constants. A terminal OH can lean over to bridge two Hf at almost no change of energy, so an adsorbate can move it. On the like face of ZrO₂ every OH is bridging. For this record DFT relaxed all but the 45 held atoms of the slab's 153 (Hf₃₇C₆H₂₉N₃O₇₈), in a periodic cell of 11.87 by 12.09 Å at 114° (1.31 nm²) that is 30 Å high.", "dft": "Plane-wave PAW DFT in our DFT code, with a cutoff of 540 eV (around which the plane waves fade out), the Γ point alone, Gaussian smearing of 0.01 eV and a dipole correction. Each gas is one molecule in a box, at the same cutoff. Structures were converged on r²SCAN+rVV10's own forces, to 0.03 eV/Å unless a doubt says otherwise, by our optimiser, in which a learned potential only chooses the next point. Each energy is then a single point with a search for lower electronic states, magnetic ones included. The values in HSE06-D3(BJ), rev-vdW-DF2, RPBE and ωB97M-V are such single points on r²SCAN+rVV10's structures, and not those methods' own minima or saddles. RPBE has no dispersion term, so can put a state that dispersion binds, as it does a large adsorbed molecule, far too high.", "search": "The radical was set down by rule at the 2 most open sites, and the path was sought in DFT from there. A wider search, with a learned potential, gave no path that DFT followed without other bonds changing. Another path, or another reaction altogether, may exist.", "zero_point_terms": "They are harmonic, from the vibrations of 6 atoms at and around the reacting bonds, with all the others held. Each is for r²SCAN+rVV10's own states, and needn't suit a method whose value is between others.", "warnings": "The optimiser's points go through the program's interface for dynamics, which can warn of a trajectory's energy whenever the search jumps to an unrelated structure. A real change of electronic state at a given structure shows against its single point, and is then listed as a doubt."}, "known_errors": ["This sort of step hasn't been checked against measurements. Where 17 of our saddles' energies from the gas were set against experiments, mostly for small molecules on silicon and metals, r²SCAN+rVV10 was off by 0.38 eV on average (70% of their mean size), and too low in 16. On the same structures the error was 0.30 eV (55%) in rev-vdW-DF2, 0.28 eV (51%) in RPBE.", "On our structures, mostly of non-metals, VASP's single points repeated 133 of r²SCAN+rVV10's barriers to 0.008 eV on average (1% of their mean size), and 159 reaction energies to 0.012 eV (1%). A finer k-mesh moved such values by under 0.01 eV on average (under 1%), and by 0.17 eV at most.", "Energies are electronic ones, extrapolated to no smearing, with no zero-point, thermal or entropy terms and no spin–orbit coupling. They hold for this slab and coverage, and the slab's size wasn't varied for this case."], "reacting_bonds": {"where_the_product's_search_began": "from a CH₃ bonded to one N", "bonds_to_form": ["O154–H135"], "bonds_to_break": ["C129–H135"]}, "outcome": "No path for this step was found, so the barrier is unknown. One search ended thus: “What was to leave only moved into another bond.” The surface after the step is the product that the potential put first, relaxed by DFT. The lowest product found is another.", "values": [{"quantity": "barrier", "definition": "No path was found.", "eV": null}, {"quantity": "reaction energy", "definition": "The energy of the products apart less that of the reactants apart. It's negative where the step releases energy.", "eV": {"r²SCAN+rVV10": -0.8, "HSE06-D3(BJ)": -0.63, "rev-vdW-DF2": -0.84, "RPBE": -0.81, "ωB97M-V": -0.54}, "agreement": "The slab's 4 methods with dispersion agree on the sign, and span 0.30 eV, or 37% of r²SCAN+rVV10's value. RPBE, without dispersion, has the same sign as r²SCAN+rVV10.", "zero_point_term_to_add_eV": {"r²SCAN+rVV10": -0.14}}, {"quantity": "reaction energy to the lowest product found", "definition": "The same equation's energy, to the lowest product of a separate search over sites and conformers, which a learned potential proposed and DFT relaxed. No path to that product was calculated. This case's series take this value. Its route or site, before it relaxed: from a CH₃ bonded to one Hf and one N. In it C145 is bonded to H148, H150, N146 and Hf126.", "eV": {"r²SCAN+rVV10": -0.89, "HSE06-D3(BJ)": -0.7, "rev-vdW-DF2": -0.95, "RPBE": -1.01, "ωB97M-V": -0.68}, "agreement": "The slab's 4 methods with dispersion agree on the sign, and span 0.27 eV, or 30% of r²SCAN+rVV10's value. RPBE, without dispersion, has the same sign as r²SCAN+rVV10."}], "states": {"about": "All of these are r²SCAN+rVV10's, unless a key names another method. An atom's number is its place in the cell, and a bonded neighbour is any atom within about 1.3 times the sum of the covalent radii, which at a saddle can be a mere contact. Stiff vibrations are the harmonic ones above 1300 cm⁻¹, of the atoms around the reacting bonds alone. Atoms' moments are Hirshfeld's. A slab's gap and edges are those of the whole thin slab at its k-points, surface states and underside included, so they aren't the material's own. Where a molecule has no bound empty level, its LUMO is a state of its box. The dipole is the whole cell's, and is positive where its positive end is on top.", "in_order": [{"state": "the surface before the step", "is": "a minimum", "lengths_Å": {"C129–H135": 1.1}, "stiff_vibrations_per_cm": [1448, 1475, 1501, 2931, 2958, 3069], "bonded_neighbours_Å": {"C129": "H134 1.09, H133 1.10, H135 1.10, N128 1.45", "H135": "C129 1.10"}, "bader_charges_e": {"C129": 0.4, "H135": -0.02}, "gap_eV": {"r²SCAN+rVV10": 3.42, "HSE06-D3(BJ)": 4.4}, "band_edges_from_the_vacuum_eV": {"r²SCAN+rVV10": {"highest_filled": -5.02, "lowest_empty": -1.61}, "HSE06-D3(BJ)": {"highest_filled": -5.63, "lowest_empty": -1.22}}, "dipole_e_Å": 0.43}, {"state": "the arriving gas", "is": "an atom of O", "bonded_neighbours_Å": {"O154": "none"}, "bader_charges_e": {"O154": 0.0}, "moments_muB": {"molecule": 2.0, "O154": 2.0}}, {"state": "the surface after the step", "is": "a minimum", "stiff_vibrations_per_cm": [1500, 3125, 3235], "bonded_neighbours_Å": {"C129": "H133 1.08, H134 1.08, N128 1.36"}, "bader_charges_e": {"C129": 0.39}, "moments_muB": {"cell": 1.0, "C129": 0.51, "N128": 0.14, "Hf126": 0.14}, "gap_eV": {"r²SCAN+rVV10": 1.44, "HSE06-D3(BJ)": 2.14}, "band_edges_from_the_vacuum_eV": {"r²SCAN+rVV10": {"highest_filled": -3.23, "lowest_empty": -1.79}, "HSE06-D3(BJ)": {"highest_filled": -3.61, "lowest_empty": -1.47}}, "dipole_e_Å": 0.31}, {"state": "the leaving gas", "is": "a molecule of HO", "lengths_Å": {"O154–H135": 0.97}, "stiff_vibrations_per_cm": [3717], "bonded_neighbours_Å": {"H135": "O154 0.97", "O154": "H135 0.97"}, "bader_charges_e": {"H135": 0.56, "O154": -0.56}, "moments_muB": {"molecule": 1.0, "O154": 0.96}, "homo_lumo_gap_eV": {"r²SCAN+rVV10": 2.34, "HSE06-D3(BJ)": 4.1}}]}, "structures": {"about": "Positions in Å of the reacting groups and the atoms that hold them, with the vacuum along +z. The slab is periodic in its plane, so two bonded atoms may be printed a cell apart. The minima and saddles are r²SCAN+rVV10's.", "the surface before the step": "N128 9.36 8.61 19.59; C129 10.22 8.77 20.74; H133 9.84 9.54 21.43; H134 11.23 9.07 20.45; H135 10.30 7.84 21.32", "the surface after the step": "N128 9.43 8.58 19.62; C129 10.23 8.80 20.70; H133 11.22 9.22 20.57; H134 9.89 8.55 21.70"}, "run_times": ["search for the lowest product with the learned potential PET-MAD and D3(BJ), 2 runs (154 to 163 atoms): 660 to 668 s each on 16 vCPUs (AMD EPYC).", "first guesses at the step's saddles with the learned potential PET-MAD and D3(BJ) (163 atoms): 468 s on 16 vCPUs (Intel Xeon).", "relaxations with a learned potential, and not DFT (153 atoms): 112 s on one shared H100.", "checks of the proposed structures with the learned potential PET-MAD and D3(BJ) (163 atoms): 74 s on 8 vCPUs (AMD EPYC).", "r²SCAN+rVV10 relaxation in our DFT code, with the learned potential PET-MAD choosing the steps, 15 runs (126 to 153 atoms): 44 to 2,937 s each on 16 vCPUs (AMD EPYC, Intel Xeon).", "r²SCAN+rVV10 single point in our DFT code, with a search for lower electronic states, 15 runs (126 to 153 atoms): 99 to 380 s each on 16 vCPUs (AMD EPYC, Intel Xeon).", "r²SCAN+rVV10 relaxation of a molecule in our DFT code, with the learned potential PET-MAD choosing the steps (37 atoms): 97 s on 16 vCPUs (AMD EPYC).", "r²SCAN+rVV10 single point of a molecule in our DFT code, with a search for lower electronic states (37 atoms): 53 s on 16 vCPUs (AMD EPYC).", "r²SCAN+rVV10 relaxation of a molecule in our DFT code, with the learned potential PET-MAD choosing the steps, 2 runs (1 to 2 atoms): 26 to 228 s each on 8 vCPUs (AMD EPYC, Intel Xeon).", "r²SCAN+rVV10 single point of a molecule in our DFT code, with a search for lower electronic states, 2 runs (1 to 2 atoms): 25 to 192 s each on 8 vCPUs (AMD EPYC, Intel Xeon).", "r²SCAN+rVV10 search for saddles and their ends in our DFT code, with the learned potential PET-MAD choosing the steps (154 atoms): 16,195 s on 16 vCPUs (AMD EPYC).", "rev-vdW-DF2 single point in our DFT code, with a search for lower electronic states, 6 runs (152 to 153 atoms): 88 to 274 s each on 16 vCPUs (AMD EPYC, Intel Xeon).", "RPBE single point in our DFT code, with a search for lower electronic states, 6 runs (152 to 153 atoms): 66 to 154 s each on 16 vCPUs (AMD EPYC).", "HSE06-D3(BJ) single point in our DFT code, with a search for lower electronic states, 6 runs (152 to 153 atoms): 17 to 27 s each on one H200.", "ωB97M-V single point in our DFT code, with a search for lower electronic states, 6 runs (152 to 153 atoms): 46 to 56 s each on one H200.", "rev-vdW-DF2 single point of a molecule in our DFT code, with a search for lower electronic states, 2 runs (1 to 2 atoms): 21 to 29 s each on 8 vCPUs (AMD EPYC, Intel Xeon).", "RPBE single point of a molecule in our DFT code, with a search for lower electronic states, 2 runs (1 to 2 atoms): 10 to 18 s each on 8 vCPUs (AMD EPYC, Intel Xeon).", "HSE06-D3(BJ) single point of a molecule in our DFT code, with a search for lower electronic states, 2 runs (1 to 2 atoms): 10 to 19 s each on 8 vCPUs (AMD EPYC, Intel Xeon).", "ωB97M-V single point of a molecule in our DFT code, with a search for lower electronic states, 2 runs (1 to 2 atoms): 20 to 69 s each on 8 vCPUs (AMD EPYC, Intel Xeon).", "r²SCAN+rVV10 force constants by finite differences in our DFT code, 4 runs (152 to 153 atoms): 593 to 1,043 s each on 16 vCPUs (AMD EPYC, Intel Xeon).", "r²SCAN+rVV10 force constants by finite differences in our DFT code, 2 runs (1 to 2 atoms): 32 to 132 s each on 8 vCPUs (AMD EPYC, Intel Xeon).", "search for the step's paths with the learned potential PET-MAD and D3(BJ) (154 atoms): 2,123 s on 16 vCPUs (Intel Xeon)."]}